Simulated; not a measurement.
{"formula": "Nb4FeSi", "space_group": "P4/mcc", "property": "magnetic ground state among collinear orders", "method": {"name": "r²SCAN", "program": "dft", "known_error": "On metals of V to Ni other than oxides and halides in our tests, it told rightly whether a magnet has a net moment or is an antiferromagnet in 82 of 96, made strong magnets' net moments 14% too large on average, and gave moments to 13 of 22 that have no magnetic order."}, "notes": ["The moments are spins alone, and a site's is that within a sphere whose radius is about 0.4 of its atom's shortest bond.", "A real form can lie above another if it is made at high pressure or temperature. DFT can also misrank two forms, as r²SCAN puts rutile above anatase, and hcp Co above bcc.", "r²SCAN puts the magnetic metals Cr, Fe and Co too low in energy beside many of their compounds, so one that has been made can seem unstable, most of all where that element is among its competing phases.", "r²SCAN can give a metal moments that are too large, or that the real one lacks, and can choose the wrong order."], "caution": "Some of these results are doubtful; see the notes after them.", "values": {"magnetic_order": "antiferromagnetic", "kind_of_order_is_decided_in_this_method": true, "net_moment_μB_per_formula_unit": 0.0, "site_moments_μB": {"Nb": [0.03, -0.03], "Fe": [1.86, -1.86]}, "list_of_orders": [{"order": "the ground state's order (spins opposed in none of the Fe–Fe pairs at 2.49 Å and all at 6.24 Å)", "energy_meV_per_magnetic_atom": -19.7}, {"order": "spins opposed in none of the Fe–Fe pairs at 2.49 Å and half at 6.24 Å", "energy_meV_per_magnetic_atom": -9.0}, {"order": "parallel spins", "energy_meV_per_magnetic_atom": 0}, {"order": "spins opposed in half of the Fe–Fe pairs at 2.49 Å and all at 6.24 Å", "energy_meV_per_magnetic_atom": 61}, {"order": "spins opposed in all of the Fe–Fe pairs at 2.49 Å and none at 6.24 Å", "energy_meV_per_magnetic_atom": 148}]}, "structure": {"cell": {"a": 6.243, "c": 4.981}, "sites": [["Nb", "8m", 0.1557, 0.3353, 0], ["Fe", "2a", 0, 0, 0.25], ["Si", "2c", 0.5, 0.5, 0.25]], "relaxed_in": "r²SCAN", "starting_structure": "a calculated one from the Materials Project"}, "ground_state": {"method": "r²SCAN", "program": "dft", "energy_above_hull_meV_per_atom": 79}, "notes_on_the_results": {"notes": ["By their coarse meshes of k-points, the list's energies can be several meV off.", "Another structure of this formula, one from Alexandria in space group I422, lies 61 meV per atom below the crystal.", "Spins are parallel out to 4.98 Å, and opposed in all of the Fe–Fe pairs at 6.24 Å and in all at 6.72 Å. The spins form alternating (110) layers, 4.4 Å apart.", "This is the lowest state found from 15 collinear starts. The list's distances and energies, per Fe, are from rougher runs with fewer k-points, on the structure relaxed from parallel spins. With the two compared states relaxed and with the full k-points, this state lies 19.1 meV per Fe below parallel spins. The list leaves out further states, from +69 up."]}}